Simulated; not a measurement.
{"material": "amorphous Co₆₂B₃₃W₅", "nominal_atomic_percent": {"B": 33.0, "Co": 62.0, "W": 5.0}, "how_its_cells_were_made": "The learned potential PET-OMat-S 1.0 cooled 4 melts of about 100 atoms (starting temperature 2500 to 2700 K) at 69 to 75 K/ps, with its pressure corrected to DFT's, to 45% of their starting temperature, and then to 300 K in a few ps. VASP, in r²SCAN at one k-point, with collinear spin from a ferromagnetic start, then relaxed each glass's atoms and volume at 0 K. So fast a quench leaves more disorder than a real glass has, and the composition may really crystallise or unmix.", "cell": "Number 3 of 4. One cell's values scatter about the glass's.", "atoms_in_the_cell": {"B": 33, "Co": 61, "W": 5}, "structure": {"method": "A learned potential's quench, relaxed in r²SCAN by VASP.", "cubic_cell_side_angstrom": 9.69, "positions_angstrom": {"B": [[4.65, 6.48, 6.58], [8.33, 1.2, 0.63], [6.69, 3.86, 0.6], [9.51, 6.85, 0.74], [7.25, 0.13, 9.44], [9.03, 4.27, 8.55], [8.04, 8.68, 2.81], [7.01, 8.54, 6.14], [3.15, 7.29, 5.77], [0.26, 2.95, 6.07], [2.7, 4.96, 3.41], [4.21, 4.84, 2.11], [2.71, 2.04, 1.55], [7.65, 1.86, 5.76], [5.63, 8.89, 4.88], [1.99, 3.46, 6.29], [4.44, 7.86, 9.42], [8.98, 6.2, 6.22], [6.44, 1.62, 3.24], [9.17, 5.88, 4.26], [1.31, 0.23, 7.97], [4.7, 6.54, 2.79], [6.21, 4.62, 5.67], [0.33, 4.09, 1.57], [0.36, 0.74, 4.1], [5.2, 1.21, 7.72], [1.84, 2.87, 9.62], [3.59, 1.36, 4.66], [3.94, 0.7, 1.29], [4.56, 2.88, 7.87], [0.79, 6.78, 7.4], [4.92, 2.44, 4.08], [7.61, 6.65, 0.24]], "Co": [[9.01, 2.34, 4.35], [9.15, 0.64, 2.4], [8.27, 4.4, 5.75], [6.85, 6.44, 6.53], [1.0, 4.22, 4.52], [2.75, 7.16, 3.49], [4.75, 4.26, 9.55], [2.95, 9.17, 9.12], [9.04, 8.24, 6.8], [5.26, 0.05, 9.46], [1.19, 2.16, 7.83], [0.35, 8.04, 2.96], [9.09, 0.52, 8.59], [3.25, 0.96, 7.04], [0.69, 8.11, 8.95], [3.65, 1.94, 9.38], [7.01, 4.48, 8.36], [6.78, 0.39, 1.77], [6.76, 3.14, 4.37], [9.48, 0.77, 6.2], [6.16, 8.05, 3.15], [7.22, 8.14, 8.38], [6.1, 5.49, 1.66], [2.01, 8.41, 6.94], [3.88, 3.02, 5.83], [0.65, 4.76, 7.05], [4.79, 4.59, 3.97], [1.16, 8.89, 4.91], [3.04, 5.28, 5.51], [1.74, 1.77, 5.19], [3.64, 6.27, 0.88], [6.26, 7.86, 0.88], [4.85, 7.02, 4.76], [8.74, 6.25, 8.32], [4.77, 0.48, 3.24], [8.16, 6.72, 2.33], [5.4, 1.07, 5.55], [8.62, 8.67, 0.79], [7.46, 0.27, 4.43], [6.91, 5.7, 4.1], [1.24, 0.78, 0.46], [0.95, 5.74, 2.55], [8.56, 2.67, 7.5], [6.28, 2.88, 6.82], [8.63, 4.37, 3.12], [1.04, 6.65, 5.29], [2.81, 3.91, 8.05], [7.73, 2.68, 1.87], [5.61, 6.4, 8.74], [3.5, 9.13, 5.04], [4.92, 4.73, 7.17], [1.82, 7.79, 1.19], [0.87, 2.49, 2.53], [8.41, 4.91, 0.72], [6.56, 2.1, 9.26], [7.11, 0.57, 7.23], [9.51, 2.78, 0.11], [3.05, 2.9, 3.47], [2.54, 4.06, 1.43], [4.07, 8.44, 1.72], [8.25, 7.64, 4.67]], "W": [[5.11, 2.74, 1.82], [4.91, 8.58, 7.12], [3.05, 6.46, 8.09], [2.25, 0.2, 2.84], [1.19, 5.32, 9.52]]}}, "density": {"method": "The volume that VASP's r²SCAN gave after the learned potential's quench.", "known_error": "Against 31 measured amorphous metals it was 3% high on average, and its root-mean-square error in a change was 9%.", "g_per_cm3": 8.89}}